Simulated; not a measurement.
{"title": "Selective deposition: the packing of a layer of SiH₃(nBu) [butylsilane] on bare TiN(100)", "series": [{"series": "Selective deposition: a layer of SiH₃(nBu) [butylsilane] on each surface", "what_changes": "the surface"}, {"series": "Selective deposition: a layer of each inhibitor on bare TiN(100)", "what_changes": "the inhibitor"}], "layer": "a layer of SiC₄H₁₁ from SiH₃(nBu), held by Si–Ti bonds", "equation": "SiH₃(nBu) → SiC₄H₁₁* + ½ H₂", "notation": "A star marks what is bound to the surface.", "method": {"slab": "The slab was cut from the bulk crystal, with 4 atomic layers. The lowest 2 are held at the bulk's places. Its pattern was then repeated in a wider cell. For this record DFT relaxed all but the 80 held atoms of the slab's 160 (Ti₈₀N₈₀), in a periodic cell of 13.36 by 13.36 Å at 90° (1.78 nm²) that is 27.5 Å high.", "dft": "Plane-wave PAW DFT, with a cutoff of 510 eV (around which the plane waves fade out), a 2×2 mesh of k-points shifted from Γ by 0.5 and 0.5 of a step, Gaussian smearing of 0.2 eV and a dipole correction. Each gas is one molecule in a box, at the same cutoff. Structures were converged on r²SCAN+rVV10's own forces, nearly always to 0.04 eV/Å, and to 0.1 unless a doubt says otherwise, by our optimiser, in which a learned potential only chooses the next point. Each energy is then a single point with a search for lower electronic states, magnetic ones included. The values in optB88-vdW, rev-vdW-DF2 and RPBE are such single points on r²SCAN+rVV10's structures, and not those methods' own minima or saddles. RPBE has no dispersion term, so can put a state that dispersion binds, as it does a large adsorbed molecule, far too high.", "form": "Its form is the product of a first reaction on the clean face: scission of its Si–H bond. The hydrogen that it leaves on the face is taken to go as H₂, with no barrier calculated. The fragment may well go on to lose more, which this layer leaves out.", "search": "Molecules were added one at a time, from 1077 starts in all, which the potential PET-MAD (PET-MAD-S 1.6, learned from r²SCAN without spin), with D3(BJ) added, relaxed and ranked. The molecules could change their sites, and evenly spaced starts were tried too. The best were also annealed from 450 K with a second learned potential. At each listed coverage DFT took a few steps from the best few of each search, and relaxed the lowest. A lower packing may exist.", "lower_forms": "In r²SCAN+rVV10, the search for a precursor's reactions on this layer found the cell with 9 molecules 0.12 eV lower, the cell with 10 molecules 0.12 eV lower and the layer with a hole 0.12 eV lower. DFT relaxed each such form, in which molecules or protons have moved. The energies below are the lowest forms', but the structures, their other properties and the run times are the first search's. RPBE wasn't run on all those forms, so some energies lack it."}, "known_errors": ["This method's transition states missed our check against measurements: r²SCAN+rVV10 put 18 of 19, mostly of small molecules on silicon and metals, lower against the gas than experiments do, and was off by 0.38 eV on average (76% of their mean size, or 3.7 decades in a rate at 250 °C), and rev-vdW-DF2 by 0.30 eV (59%). A second check judged r²SCAN+rVV10's mean errors by pass marks that we fixed beforehand. Its measurements are mostly of small molecules, and its desorptions mostly of weakly bound ones, near 200 K. The 55 free-energy barriers to desorption from metals were 22% off, mostly too high, which passes, but is no better than guessing one value for all (rev-vdW-DF2 was 30% off, mostly too low, and misses). Without Au and Ag r²SCAN+rVV10's error is 32%, which would miss. The 31 on bare oxides and graphite were 18% off, which passes (rev-vdW-DF2 was 29% off, and misses). The 20 prefactors of desorption were 1.5 decades off, mostly too high, which only just passes, but is no better than guessing one value for all. The 16 free-energy barriers to a first reaction on metals were 26% off, mostly too low, which misses (rev-vdW-DF2 was 26% off, mostly too low, and misses). The 14 free-energy barriers to a layer's decomposition on metals were 51% off, mostly too high, which misses, and is no better than guessing one value for all (rev-vdW-DF2 was 50% off, and misses). The worst was four times too high, in a perfect layer that left its fragments no free site, and 3 more layers gave no value. The 10 chances that a precursor reacts at a collision were 4.2 decades off, too high in 8, which misses, and is no better than guessing one value for all (rev-vdW-DF2 was 4.0 decades off, too high in 8, and misses). About half of those references are our estimates from the dose that saturates a face, whereas the calculation is for its best site. The 12 chances that H₂ or CH₄ reacts at a collision with a metal were 1.6 decades off, too high in 12, which passes (rev-vdW-DF2 was 1.0 decades off, too high in 10, and passes). The 43 full layers' densities were 27% off, which misses. On metals the outcome was right for 42 of 43 molecules that react on heating, and 18 of 27 that leave whole, which misses. Another 5 of its slowest cases hadn't ended. No rate was checked for a precursor of Mo, Ru or Hf, on a native oxide, or for any precursor on a layer.", "Of 30 random early layers that were searched again, twice as hard and from another seed, 28 (nine on conductors) were compared in r²SCAN+rVV10, as the other two had since been given another form. The full layer's count changed in 10 (36%), by one molecule in seven and by two in three, so its density is rough. At the same coverage the mean energy of adding moved by 0.05 eV on average (4% of its mean size), either way. The first molecule's moved by over 0.1 eV in five, and by 0.69 eV (32%) at most.", "Every molecule takes one form, that of the first on the clean face, and counts only if it lies about as close to the face as that. Later reactions, such as further bonds to the face or cross-links, are left out, as are the barriers to adding each molecule. The cell holds a whole number of molecules, so the density comes in steps of 0.56 per nm². A real layer has disorder and gaps that so small a cell can't show.", "Energies are electronic ones, extrapolated to no smearing, with no zero-point, thermal or entropy terms and no spin–orbit coupling. They hold for this slab and coverage, and the slab's size wasn't varied for this case.", "These are calculated steps on ideal slabs, and no forecast of whether or where a film grows, even where the methods agree. A rule that we built on such steps called 22 of 50 published cases of selective deposition rightly (44%), where always saying “no selectivity” gets 25."], "doubts": ["Some of these results are doubtful; see the notes after them."], "coverages": {"about": "An energy of adding is the equation's, for each molecule that was added since the row before, and is negative where that is favourable. Heights are those of each molecule's top atom above the clean face's four highest heavy atoms. The hidden share and the widest opening (a circle's diameter) are of the molecules' van der Waals spheres, seen from straight above. The spacing is the mean distance to the nearest molecule's foot. Charges are Bader's, for each molecule's largest fragment. All but the energies are r²SCAN+rVV10's.", "in_order": [{"molecules": 0, "per_nm2": 0.0, "dipole_e_Å": -0.25, "work_function_eV": 2.81}, {"molecules": 1, "per_nm2": 0.6, "energy_of_adding_eV": {"r²SCAN+rVV10": -0.76, "rev-vdW-DF2": -0.56, "optB88-vdW": -0.68, "RPBE": 0.51}, "bonds_to_the_face": {"Si–Ti": {"for_each_molecule": 2.0, "mean_Å": 2.85}}, "heights_Å": [4.6], "spacing_Å": 13.4, "hidden_share": 0.21, "widest_opening_Å": 10.4, "charge_e": -0.53, "dipole_e_Å": -0.5, "work_function_eV": 3.05}, {"molecules": 2, "per_nm2": 1.1, "bonds_to_the_face": {"Si–Ti": {"for_each_molecule": 2.0, "mean_Å": 2.86}}, "heights_Å": [4.6, 4.6], "spacing_Å": 6.1, "hidden_share": 0.41, "widest_opening_Å": 7.5, "charge_e": -0.52, "dipole_e_Å": -0.69, "work_function_eV": 3.23}, {"molecules": 3, "per_nm2": 1.7, "bonds_to_the_face": {"Si–Ti": {"for_each_molecule": 2.0, "mean_Å": 2.86}}, "heights_Å": [4.5, 4.5, 4.6], "spacing_Å": 6.3, "hidden_share": 0.61, "widest_opening_Å": 4.4, "charge_e": -0.51, "dipole_e_Å": -0.85, "work_function_eV": 3.38}, {"molecules": 4, "per_nm2": 2.2, "bonds_to_the_face": {"Si–Ti": {"for_each_molecule": 2.0, "mean_Å": 2.86}}, "heights_Å": [4.5, 4.6, 4.6, 4.7], "spacing_Å": 4.9, "hidden_share": 0.81, "widest_opening_Å": 3.6, "charge_e": -0.49, "dipole_e_Å": -0.93, "work_function_eV": 3.45}, {"molecules": 6, "per_nm2": 3.4, "bonds_to_the_face": {"Si–Ti": {"for_each_molecule": 2.0, "mean_Å": 2.81}}, "heights_Å": [4.5, 5.4, 6.1, 6.5, 6.7, 8.5], "spacing_Å": 3.8, "hidden_share": 0.94, "widest_opening_Å": 1.1, "charge_e": -0.4, "dipole_e_Å": -1.13, "work_function_eV": 3.65}, {"molecules": 7, "per_nm2": 3.9, "bonds_to_the_face": {"Si–Ti": {"for_each_molecule": 2.0, "mean_Å": 2.81}}, "heights_Å": [5.5, 6.0, 6.4, 7.2, 7.7, 8.4, 8.5], "spacing_Å": 3.8, "hidden_share": 0.97, "widest_opening_Å": 1.0, "charge_e": -0.37, "dipole_e_Å": -1.28, "work_function_eV": 3.82}, {"molecules": 8, "per_nm2": 4.5, "bonds_to_the_face": {"Si–Ti": {"for_each_molecule": 2.0, "mean_Å": 2.83}}, "heights_Å": [6.7, 7.1, 7.7, 7.8, 8.1, 8.2, 8.3, 8.4], "spacing_Å": 4.2, "hidden_share": 0.98, "widest_opening_Å": 1.2, "charge_e": -0.38, "dipole_e_Å": -1.54, "work_function_eV": 4.09}, {"molecules": 9, "per_nm2": 5.0, "energy_of_adding": "In r²SCAN+rVV10 it's -0.49 eV between the first search's packings, and -0.61 between the lowest forms found. What lowered one of the two cells may lower the other too, so it probably lies between those.", "bonds_to_the_face": {"Si–Ti": {"for_each_molecule": 2.0, "mean_Å": 2.82}}, "heights_Å": [6.4, 8.0, 8.1, 8.1, 8.2, 8.2, 8.2, 8.2, 8.6], "spacing_Å": 4.2, "hidden_share": 0.99, "widest_opening_Å": 0.5, "charge_e": -0.37, "dipole_e_Å": -1.6, "work_function_eV": 4.15}, {"molecules": 10, "per_nm2": 5.6, "is": "the full layer", "bonds_to_the_face": {"Si–Ti": {"for_each_molecule": 2.0, "mean_Å": 2.83}}, "heights_Å": [8.2, 8.2, 8.2, 8.2, 8.2, 8.2, 8.2, 8.3, 8.4, 8.5], "spacing_Å": 4.2, "hidden_share": 1.0, "widest_opening_Å": 0.1, "charge_e": -0.37, "dipole_e_Å": -1.63, "work_function_eV": 4.18}, {"molecules": 11, "per_nm2": 6.2, "is": "one more than the full layer", "bonds_to_the_face": {"Si–Ti": {"for_each_molecule": 1.9, "mean_Å": 2.82}}, "heights_Å": [8.1, 8.1, 8.2, 8.4, 8.4, 8.4, 8.5, 8.6, 8.6, 8.8, 9.2], "spacing_Å": 3.6, "hidden_share": 1.0, "widest_opening_Å": 0.6, "charge_e": -0.34, "dipole_e_Å": -1.51, "work_function_eV": 4.03}]}, "full_layer": {"criterion": "By our own criterion the layer is full once further molecules would each gain over 0.5 eV less than the first, on average. That is the least limit that we use.", "molecules": 10, "per_nm2": 5.6, "count_by_each_method_among_the_listed_coverages": {"r²SCAN+rVV10": 10, "rev-vdW-DF2": 10, "optB88-vdW": 10}}, "values": [{"quantity": "the energy of adding the first molecule", "eV": {"r²SCAN+rVV10": -0.76, "rev-vdW-DF2": -0.56, "optB88-vdW": -0.68, "RPBE": 0.51}, "agreement": "The slab's 3 methods with dispersion agree on the sign, and span 0.20 eV, or 26% of r²SCAN+rVV10's value. RPBE, without dispersion, has the opposite sign to r²SCAN+rVV10."}, {"quantity": "the mean energy of adding a molecule, up to the full layer", "eV": {"r²SCAN+rVV10": -0.53, "rev-vdW-DF2": -0.42, "optB88-vdW": -0.61}, "agreement": "The slab's 3 methods with dispersion agree on the sign, and span 0.19 eV, or 36% of r²SCAN+rVV10's value."}], "notes": ["On a 3×3 mesh of k-points, r²SCAN+rVV10 moves the first molecule's energy by -0.05 eV (7%).", "On a 3×3 mesh of k-points, r²SCAN+rVV10 moves the full layer's mean energy by -0.02 eV (4%).", "optB88-vdW's values are less sure, since the program warned of the cell with 6 molecules, the cell with 7 molecules, the cell with 8 molecules, the cell with 9 molecules, the cell with 10 molecules, the cell with 11 molecules and the layer with a hole (density in vacuum).", "rev-vdW-DF2's values are less sure, since the program warned of the cell with 6 molecules, the cell with 7 molecules, the cell with 8 molecules, the cell with 9 molecules, the cell with 10 molecules, the cell with 11 molecules and the layer with a hole (density in vacuum).", "RPBE's values are less sure, since the program warned of the cell with 6 molecules, the cell with 7 molecules, the cell with 8 molecules, the cell with 9 molecules, the cell with 10 molecules, the cell with 11 molecules and the layer with a hole (density in vacuum)."], "structure": {"about": "The full layer as r²SCAN+rVV10 relaxed it, in Å, without the hydrogens on carbon. The vacuum lies along +z.", "cell_in_the_plane": [[13.36, 0.0], [0.0, 13.36]], "molecules": ["Si 3.06 6.84 14.74; H 1.87 6.12 15.30; H 3.81 5.55 14.25; C 3.74 8.55 19.87; C 4.41 7.97 18.64; C 3.46 7.80 17.45; C 4.17 7.24 16.22", "Si 0.40 -1.15 14.75; H -0.79 -1.86 15.32; H 1.14 -2.44 14.26; C 1.15 0.80 19.79; C 1.80 0.16 18.57; C 0.84 -0.09 17.41; C 1.53 -0.73 16.21", "Si 1.79 2.85 14.75; H 0.61 2.16 15.37; H 2.49 1.53 14.25; C 2.77 4.65 19.79; C 3.38 4.05 18.53; C 2.36 3.85 17.41; C 2.99 3.24 16.17", "Si 7.10 5.58 14.74; H 5.87 4.95 15.32; H 7.79 4.25 14.28; C 7.88 7.53 19.77; C 8.54 6.89 18.56; C 7.56 6.63 17.41; C 8.24 5.97 16.21", "Si 4.39 10.83 14.77; H 3.19 10.09 15.29; H 5.15 9.55 14.26; C 4.87 12.18 20.02; C 5.58 11.63 18.79; C 4.72 11.63 17.54; C 5.47 11.16 16.29", "Si 5.71 1.50 14.74; H 4.55 0.74 15.30; H 6.54 0.24 14.31; C 6.77 1.97 20.07; C 6.97 2.53 18.67; C 6.50 1.59 17.56; C 6.69 2.22 16.18", "Si 11.12 4.21 14.75; H 9.93 3.51 15.34; H 11.85 2.90 14.26; C 11.98 6.16 19.78; C 12.61 5.51 18.55; C 11.63 5.27 17.41; C 12.28 4.62 16.20", "Si 12.42 8.21 14.75; H 11.24 7.50 15.33; H 13.17 6.91 14.26; C 13.18 10.18 19.78; C 13.84 9.53 18.57; C 12.87 9.28 17.41; C 13.56 8.63 16.21", "Si 9.75 0.22 14.76; H 8.55 -0.45 15.37; H 10.47 -1.10 14.28; C 10.54 2.21 19.77; C 11.18 1.55 18.56; C 10.21 1.32 17.40; C 10.90 0.64 16.21", "Si 8.42 9.54 14.75; H 7.24 8.82 15.32; H 9.17 8.25 14.26; C 9.17 11.58 19.75; C 9.82 10.90 18.56; C 8.86 10.63 17.41; C 9.55 9.98 16.21"], "atoms_of_the_face_that_they_are_bonded_to": "Ti -0.01 0.02 12.40; Ti 2.66 1.35 12.32; Ti 12.02 9.37 12.40; Ti 1.32 10.71 12.32; Ti 4.01 12.03 12.41; Ti 6.67 0.02 12.33; Ti 9.35 1.36 12.40; Ti -0.01 6.70 12.32; Ti 2.67 8.03 12.40; Ti 5.33 9.37 12.32; Ti 8.01 10.70 12.40; Ti 10.67 12.05 12.33; Ti 12.01 2.69 12.32; Ti 1.34 4.02 12.40; Ti 4.00 5.36 12.32; Ti 6.68 6.70 12.39; Ti 9.34 8.04 12.32; Ti 5.34 2.68 12.40; Ti 8.00 4.03 12.33; Ti 10.68 5.36 12.40"}, "notes_on_the_results": {"doubts": ["At 200 °C, with the inhibitor at 100 Pa and what it gives off at 0.1 Pa, this layer's free energy is up to 1.8 eV a cell above that of a layer of 4 molecules, by r²SCAN+rVV10 and a lone molecule's thermal terms. So it would fill only with more of the inhibitor, or less of that gas.", "The program warned of the cell with 6 molecules (density in vacuum).", "The program warned of the cell with 7 molecules (density in vacuum).", "The program warned of the cell with 8 molecules (density in vacuum).", "The program warned of the cell with 9 molecules (density in vacuum).", "The program warned of the cell with 10 molecules (density in vacuum).", "The program warned of the cell with 11 molecules (density in vacuum)."]}, "run_times": ["search for a layer's packing with the learned potential PET-MAD and D3(BJ), 11 runs (176 to 336 atoms): 521 to 1,625 s each on 32 vCPUs (AMD EPYC, Intel Xeon).", "r²SCAN+rVV10 relaxation, with the learned potential PET-MAD choosing the steps, 3 runs (160 to 304 atoms): 149 to 1,293 s each on 16 vCPUs (AMD EPYC, Intel Xeon).", "r²SCAN+rVV10 single point, with a search for lower electronic states, 13 runs (160 to 336 atoms): 986 to 2,975 s each on 16 vCPUs (AMD EPYC, Intel Xeon).", "anneals by molecular dynamics, and relaxations with a learned potential, and not DFT, 10 runs (176 to 336 atoms): 98 to 193 s each on one shared H100.", "r²SCAN+rVV10 start of a relaxation, with the learned potential PET-MAD choosing the steps, 50 runs (176 to 336 atoms): 163 to 1,395 s each on 16 vCPUs (AMD EPYC, Intel Xeon).", "r²SCAN+rVV10 relaxation of a molecule in the DFT code, with the learned potential PET-MAD choosing the steps, 2 runs (2 to 17 atoms): 13 to 76 s each on 8 vCPUs (AMD EPYC, Intel Xeon).", "r²SCAN+rVV10 single point of a molecule in the DFT code, with a search for lower electronic states, 2 runs (2 to 17 atoms): 14 to 83 s each on 8 vCPUs (AMD EPYC, Intel Xeon).", "search for a layer's weakest molecule with the learned potential PET-MAD and D3(BJ) (320 atoms): 204 s on 16 vCPUs (AMD EPYC).", "rev-vdW-DF2 single point, with a search for lower electronic states, 11 runs (160 to 336 atoms): 435 to 1,292 s each on 16 vCPUs (AMD EPYC, Intel Xeon).", "optB88-vdW single point, with a search for lower electronic states, 11 runs (160 to 336 atoms): 394 to 1,307 s each on 16 vCPUs (AMD EPYC, Intel Xeon).", "RPBE single point, with a search for lower electronic states, 11 runs (160 to 336 atoms): 438 to 2,476 s each on 16 vCPUs (AMD EPYC, Intel Xeon).", "rev-vdW-DF2 single point of a molecule in the DFT code, with a search for lower electronic states, 2 runs (2 to 17 atoms): 14 to 72 s each on 8 vCPUs (AMD EPYC, Intel Xeon).", "optB88-vdW single point of a molecule in the DFT code, with a search for lower electronic states, 2 runs (2 to 17 atoms): 14 to 77 s each on 8 vCPUs (AMD EPYC, Intel Xeon).", "RPBE single point of a molecule in the DFT code, with a search for lower electronic states, 2 runs (2 to 17 atoms): 7 to 44 s each on 8 vCPUs (AMD EPYC, Intel Xeon).", "r²SCAN+rVV10 single point, with a search for lower electronic states, 3 runs (160 to 320 atoms): 932 to 1,840 s each on 32 vCPUs (AMD EPYC, Intel Xeon)."]}